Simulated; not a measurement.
{"formula": "Sc4GaSnC2", "space_group": "P-6m2", "property": "orbital make-up of the electronic states", "method": {"name": "r²SCAN, with Löwdin's projections of the states", "program": "our DFT code", "known_error": "In our tests on 61 crystals, our DFT code and VASP agreed within 0.05 eV on a centre and 1 point on a share nine times in ten, but another choice of orbitals often changes a share by 10 to 60% of itself, and typically moves a centre by 0.1 eV, or by 0.3 for an early metal's d and 0.7 for a metal's p."}, "notes": ["Our DFT code projects the states on free atoms' orbitals, made orthogonal by Löwdin's method, and our own script averages over energy, so counts and shares are approximate.", "A shell's centre is the mean energy of the middle 80% of its filled states, over all its element's atoms, and its marks are the means around their 10% and 90% points. Its count includes its share of the bonds, so a formally empty shell has one too.", "Energies are from the Fermi level, and states are counted down to −17 eV. A shell may have gaps between its marks, so its centre is a mean and needn't be a level. Weight in a distant band can pull a mark far out, and the centre too.", "Densities of states are of both spins, and are converged to about 5%, except beside narrow peaks and in dips. Those at the Fermi level are averaged over about 0.1 eV, so beside a steep edge they take in its tail.", "The rest of the states lies in shells that aren't named, such as most elements' outer s, or in no orbital, as between the atoms. Most metals' empty p shells aren't projected on, so their neighbours' counts and shares take in part of that weight.", "The d shell of Sc is wide enough to take in part of the neighbours' states, so its weight in the filled states and at the Fermi level can be too high.", "These states are calculated without spin–orbit coupling, which would split Sn 5p."], "values": {"filled_shells": {"Sc 3d": {"electrons_per_atom": 1.7, "centre_eV": null, "lower_mark_eV": null, "upper_mark_eV": -0.5}, "Ga 4s": {"electrons_per_atom": 1.4, "centre_eV": -5.36, "lower_mark_eV": -7.4, "upper_mark_eV": -2.6}, "Ga 4p": {"electrons_per_atom": 2.3, "centre_eV": -1.46, "lower_mark_eV": null, "upper_mark_eV": -0.3}, "Sn 5s": {"electrons_per_atom": 1.5, "centre_eV": -7.03, "lower_mark_eV": -9.4, "upper_mark_eV": -3.0}, "Sn 5p": {"electrons_per_atom": 2.9, "centre_eV": null, "lower_mark_eV": null, "upper_mark_eV": -0.8}, "C 2p": {"electrons_per_atom": 3.5, "centre_eV": -1.98, "lower_mark_eV": -3.2, "upper_mark_eV": -1.1}}, "states_at_the_fermi_level_per_eV_per_atom": 0.16, "mean_states_per_eV_per_atom_in_ranges_from_the_fermi_level": {"−1.5 to 0 eV": 0.67, "−0.3 to 0 eV": 0.25, "0 to 0.3 eV": 0.22, "0 to 1.5 eV": 0.37}, "shares_at_the_fermi_level_percent": {"Sc 3d": 43, "Ga 4p": 25, "Sn 5p": 20, "Ga 4s": 3, "Sn 5s": 3, "C 2p": 2, "the rest": 4}, "states_at_the_fermi_level_per_eV_per_atom_of_its_element": {"Sc 3d": 0.13, "Ga 4s": 0.044, "Ga 4p": 0.31, "Sn 5s": 0.033, "Sn 5p": 0.25, "C 2p": 0.013}}, "structure": {"cell": {"a": 3.339, "c": 14.681}, "sites": [["Sc", "2g", 0, 0, 0.326], ["Sc", "2h", "1/3", "2/3", 0.159], ["Ga", "1a", 0, 0, 0], ["Sn", "1d", "1/3", "2/3", 0.5], ["C", "2i", "2/3", "1/3", 0.246]], "relaxed_in": "r²SCAN", "starting_structure": "a calculated one from the Open Quantum Materials Database"}, "ground_state": {"method": "r²SCAN", "program": "our DFT code", "energy_above_hull_meV_per_atom": 48, "magnetic_order": "none"}, "notes_on_the_results": {"notes": ["Part of Sc 3d lies far down, among the s bands, which pull its lower mark down to −7.1 eV, and can pull its centre too, which comes out at −2.06 eV, so neither is given as a value.", "Part of Sn 5p lies far down, among the s bands, which pull its lower mark down to −6.5 eV, and can pull its centre too, which comes out at −2.40 eV, so neither is given as a value.", "Part of Ga 4p lies far down, among the s bands, which pull its lower mark down to −5.6 eV, so that isn't given as a value.", "Within 1.5 eV of the Fermi level the density of states, per eV and atom and averaged over about 0.1 eV, is highest (1.48) at −1.20 eV. It stays above half of that from −1.83 to −1.02 eV, which reaches beyond those 1.5 eV. Within 1.5 eV of the Fermi level it is lowest (0.16) at the Fermi level."]}, "run_times": {"this_property": ["Our DFT code, r²SCAN single point with density of states (8 atoms, 432 k-points, 2,645-point k-mesh for the density of states): 55 s on 4 vCPUs (AMD EPYC)."]}}